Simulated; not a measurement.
{"formula": "BaAu2O4", "space_group": "I4_1/a", "property": "electric field gradients and quadrupole couplings", "method": {"name": "r²SCAN", "program": "dft", "known_error": "These runs use's own PAW data, which differ from the ground state's."}, "notes": ["The gradients are for atoms at rest. Vzz is the tensor's principal value of largest size. A coupling is the size of eQVzz/h, for the isotope's tabulated quadrupole moment Q (Stone, IAEA, INDC(NDS)-0833, 2021).", "Spin–orbit coupling is left out, which can move the gradients at and beside Au. In our tests it moved some heavy elements' by next to nothing, and Bi's in Bi₂Se₃ by over half.", "The remaining notes are on the crystal's structure and ground state.", "In our tests on compounds of Rh, Ir, Pd, Pt or Au with oxygen or a halogen, the gap in r²SCAN was typically 30 to 50% narrower than HSE06's, which may itself be too wide."], "values": {"sites": {"Ba": {"Vzz_1e21_V_per_m2": 4.12, "asymmetry": 0.0, "isotope": "137Ba", "quadrupole_coupling_size_MHz": 23.5, "highest_NQR_line_MHz": 11.7}, "Au": {"Vzz_1e21_V_per_m2": 12.6, "asymmetry": 0.39, "Vzz_axis": "at 79° to its shortest bond (to O)", "isotope": "197Au", "quadrupole_coupling_size_MHz": 166, "highest_NQR_line_MHz": 85.2}, "O": {"Vzz_1e21_V_per_m2": -14.5, "asymmetry": 0.79, "isotope": "17O", "quadrupole_coupling_size_MHz": 8.95, "highest_NQR_line_MHz": 2.45}}}, "structure": {"origin_choice": 2, "cell": {"a": 6.473, "c": 10.268}, "sites": [["Ba", "4a", 0, 0.25, 0.125], ["Au", "8d", 0, 0, 0.5], ["O", "16f", 0.1488, 0.0153, 0.329]], "relaxed_in": "r²SCAN", "starting_structure": "a measured one from the Crystallography Open Database"}, "ground_state": {"method": "r²SCAN", "program": "dft", "energy_above_hull_meV_per_atom": 0, "magnetic_order": "none"}, "notes_on_the_results": {"notes": ["By Löwdin's projections in the DFT code, Au's d orbitals hold 9.00 electrons, and dxy + dx²−y² − (dxz + dyz)/2 − dz² is −0.60, with z along the axis of Vzz. These counts move charge from anions to cations, so they compare only between sites with like neighbours, and to about 0.03 electron. A positive imbalance makes Vzz more positive, but uneven p orbitals, which aren't counted, often outweigh it.", "The gradient at Au is less sure than the known error says. Those of linear gold(I) were 11 to 38% too small, and those of square-planar gold(III) up to 1.9 mm/s off, most of all where the measured one is near zero."]}, "run_times": {"this_property": ["r²SCAN single point with electric field gradients (14 atoms, 200 k-points): 14 s on 4 vCPUs (Intel Xeon).", "r²SCAN single point (14 atoms, 200 k-points): 8 s on 4 vCPUs (AMD EPYC).", "Together these used 88 vCPU-seconds."]}}